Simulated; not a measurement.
{"material": "amorphous Ge₂₈Sb₁₄Te₃₄Se₂₄", "nominal_atomic_percent": {"Ge": 28.0, "Sb": 14.0, "Se": 24.0, "Te": 34.0}, "how_its_cells_were_made": "A learned potential (a NEP) cooled 6 melts of about 100 atoms (starting temperature 1200 K) at 0.7 K/ps, under 0.3 GPa, and another, PET-MAD, annealed them. VASP, in r²SCAN+rVV10 without spin, then relaxed each glass's atoms and volume at 0 K. The melts were cooled under a load, which was chosen to bring six trial glasses near their measured densities. So fast a quench leaves more disorder than a real glass has, and the composition may really crystallise or unmix.", "cell": "Number 2 of 6. One cell's values scatter about the glass's.", "atoms_in_the_cell": {"Ge": 28, "Sb": 14, "Se": 24, "Te": 34}, "structure": {"method": "A learned potential's quench, last relaxed in r²SCAN+rVV10 by our DFT code.", "cubic_cell_side_angstrom": 14.597, "positions_angstrom": {"Ge": [[1.43, 10.75, 8.49], [4.25, 13.08, 2.22], [10.58, 6.95, 0.78], [2.05, 3.88, 9.89], [14.21, 13.63, 10.47], [0.39, 1.88, 12.58], [2.83, 3.89, 7.47], [13.01, 7.04, 6.25], [10.66, 1.69, 12.0], [2.07, 10.17, 11.95], [4.26, 2.91, 10.71], [2.62, 9.58, 2.89], [2.48, 6.08, 3.69], [11.73, 8.06, 9.83], [10.78, 5.91, 9.19], [6.8, 0.86, 12.47], [12.54, 9.76, 2.41], [3.22, 2.95, 1.47], [7.83, 8.47, 9.89], [3.09, 0.14, 13.41], [4.63, 8.32, 14.46], [1.35, 6.13, 13.22], [4.96, 4.74, 14.51], [11.38, 13.11, 3.95], [7.45, 12.59, 5.74], [12.01, 13.79, 6.29], [11.19, 10.2, 12.72], [6.18, 10.94, 4.33]], "Sb": [[10.87, 12.77, 0.35], [7.09, 5.76, 3.06], [8.58, 1.46, 6.13], [13.75, 10.34, 6.04], [12.6, 2.73, 6.64], [5.57, 11.23, 10.66], [8.99, 13.41, 9.78], [2.17, 2.31, 5.19], [12.81, 5.26, 12.88], [8.75, 8.72, 6.24], [5.62, 6.02, 7.99], [2.29, 12.58, 5.79], [14.14, 3.48, 2.28], [10.03, 3.0, 0.98]], "Se": [[9.17, 1.08, 14.04], [1.5, 5.07, 1.54], [10.58, 0.54, 7.68], [3.83, 6.42, 13.0], [11.68, 8.94, 5.17], [12.88, 6.67, 0.9], [0.15, 11.08, 10.68], [2.43, 2.68, 13.44], [2.36, 11.62, 1.65], [9.37, 11.35, 6.23], [6.09, 11.57, 2.06], [12.56, 11.98, 7.73], [12.5, 8.15, 12.07], [0.47, 2.08, 10.18], [13.58, 8.29, 8.36], [3.22, 6.24, 6.96], [13.98, 0.52, 6.1], [7.4, 8.94, 4.0], [6.53, 9.03, 11.76], [11.03, 5.66, 6.85], [4.09, 7.76, 2.33], [8.34, 14.28, 4.25], [2.8, 12.85, 8.26], [13.16, 2.75, 13.85]], "Te": [[1.15, 8.78, 13.92], [5.3, 3.02, 8.23], [3.77, 10.1, 5.27], [1.18, 1.2, 2.44], [8.4, 1.56, 10.27], [0.99, 6.1, 10.51], [7.42, 3.08, 2.09], [0.17, 13.95, 13.12], [7.67, 12.61, 12.21], [4.29, 3.81, 4.05], [6.53, 13.94, 7.72], [0.43, 8.42, 3.43], [4.33, 14.16, 4.65], [6.88, 6.64, 0.14], [8.32, 5.93, 10.09], [10.0, 11.27, 2.66], [0.1, 4.31, 5.12], [13.76, 11.96, 3.64], [11.53, 13.65, 11.4], [12.12, 3.99, 10.18], [7.6, 5.4, 6.11], [6.18, 3.78, 12.29], [9.92, 5.11, 13.51], [6.3, 9.1, 7.81], [13.13, 11.07, 14.5], [9.94, 9.9, 9.37], [4.33, 0.3, 10.96], [11.79, 0.26, 2.04], [3.22, 9.16, 9.82], [3.95, 11.74, 12.92], [9.88, 6.27, 3.18], [10.75, 2.67, 4.53], [9.46, 9.16, 14.59], [5.08, 0.53, 0.8]]}}, "density": {"method": "The volume that VASP's r²SCAN+rVV10 gave after the learned potential's quench.", "known_error": "It was about 4% under the measured density in 32 chalcogenide glasses and films.", "g_per_cm3": 5.32}, "thermal_conductivity": {"method": "Calculated by the harmonic theory of Allen and Feldman, in r²SCAN+rVV10 without spin, by our plane-wave PAW DFT code. That relaxed the cell's atoms again at its volume, to 0.003 eV/Å, and found its force constants by perturbation theory, at 300 eV and Γ. They were interpolated to 4×4×4 wavevectors, with the long-ranged forces of the Born charges. A mode's diffusivity sums its couplings to the others by the heat flux, and we gave that sum's delta function a Gaussian's standard deviation of 0.33 meV, which is four spacings of the lower half of the modes. The modes have Bose–Einstein statistics, and the structure is frozen at every temperature. Anharmonicity, the long free paths of sound waves, any electrons' heat and a film's interfaces are left out.", "known_error": "It usually reads low, and it failed its check on changes. For about 35 chalcogenide glasses and films at room temperature, it gave a median of about 0.75 of the measured value, and 0.6 to 1.15 for eight in ten. Most bulk selenides read about 0.7, as did Ge₂Sb₂Te₅, the best-measured film, while one laboratory's films and two Te-rich glasses mostly read high. It followed the changes among bulk Ge–Ga–Se glasses, but among like tellurides it did worse than assuming none. Other temperatures are unchecked, and many such glasses soften or crystallise below 600 K.", "at_300_k_w_per_m_k": 0.152, "along_x_y_and_z_at_300_k_w_per_m_k": [0.148, 0.159, 0.149], "by_temperature_w_per_m_k": {"100 K": 0.141, "150 K": 0.147, "200 K": 0.15, "250 K": 0.151, "300 K": 0.152, "400 K": 0.153, "500 K": 0.153, "600 K": 0.153}}, "dielectric_response": {"method": "Perturbation theory in r²SCAN+rVV10 by our DFT code, on one shifted k-point, with the ions' part from the harmonic modes at Γ. One soft mode can dominate that part in a cell.", "known_error": "These weren't checked against measurements, and defect levels in a quenched cell's gap can inflate them. In 99 chalcogenide cells the electronic constant was a median 6% above that of a method in VASP, and the static one 9%. In this cell, the program warned that the k-points may be too few for this response.", "electronic_dielectric_constant": 14.7, "static_dielectric_constant": 32.8, "mean_born_charges_e": {"Ge": 2.36, "Sb": 3.47, "Se": -2.26, "Te": -1.78}}, "run_times": ["r²SCAN+rVV10 relaxation, perturbation theory with a field and Allen–Feldman sums in our DFT code (100 atoms): 1,005 s on 16 vCPUs (AMD EPYC)."]}